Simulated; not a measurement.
{"formula": "CaSnF4", "space_group": "P4/mmm", "property": "band gap", "method": {"name": "HSE06, without phonons or spin–orbit coupling, but for the values that name the coupling", "program": "dft", "known_error": "In our tests on ten ionic halides to which it gave 4 to 6 eV, HSE06 was 1.1 to 2.6 eV narrower than the measured band gap."}, "notes": ["The change that spin–orbit coupling makes to the gap is from HSE06 made self-consistent with it."], "structure": {"cell": {"a": 3.957, "c": 5.707}, "sites": [["Ca", "1a", 0, 0, 0], ["Sn", "1d", 0.5, 0.5, 0.5], ["F", "4i", 0, 0.5, 0.2344]], "relaxed_in": "r²SCAN", "starting_structure": "a calculated one from the Materials Project"}, "values": {"band_gap_eV": 4.54, "gap_type": "indirect", "valence_top_at": "A", "conduction_bottom_at": "Z", "least_direct_gap_eV": 5.04, "least_direct_gap_at": "X", "band_gap_with_spin_orbit_eV": 4.51, "least_direct_gap_with_spin_orbit_eV": 5.01}, "ground_state": {"method": "r²SCAN", "program": "dft", "energy_above_hull_meV_per_atom": 88, "band_gap_eV": 3.74, "band_gap_with_spin_orbit_eV": 3.71, "magnetic_order": "none"}, "run_times": {"this_property": ["HSE06 single point (6 atoms, 64 k-points): 8 s on 16 vCPUs (Intel Xeon).", "HSE06 single point with band energies (6 atoms, 75 k-points, bands at 3 k-points): 6 s on 16 vCPUs (AMD EPYC).", "HSE06+SOC single point with band energies (6 atoms, 75 k-points, bands at 3 k-points): 55 s on 16 vCPUs (Intel Xeon).", "Together these used 18 vCPU-minutes."]}}